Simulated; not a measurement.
{"series": "Loss of SiMe3 from M(SiMe3)Cl as a radical, in the gas", "what_changes": "the central atom, M", "about": "These values are gathered from the members' own records, and the series may have further members that aren't given here. A pair of members is compared in the methods that have both. The methods disagree on it if two put it in opposite orders, each by more than any stated margin, and it's otherwise too close to tell if one is within that margin. Signs are counted likewise. A percentage is null where the mean size is within the margin. Agreement between methods doesn't show that they're right.", "quantities": [{"quantity": "the reaction's enthalpy at 298 K, in kJ/mol", "methods_and_checks": ["Single points, in Gaussian bases, on PBE0-D3(BJ) structures, with shared vibrational and spin–orbit terms. CCSD(T) is in a triple-zeta basis, with MP2's correction to quadruple zeta. A member may never have been made. The check that follows covers only the members that are marked as within it. On 36 measured main-group bond enthalpies (nearly all to H, halogens or alkyls, and none of them to Ga or In), ωB97M-V is off by a mean of 10 kJ/mol (3.1%), and passes the marks that were set beforehand."], "members": [{"member": "Mg(SiMe3)Cl", "ωB97M-V": 245.6, "PBE0-D3(BJ)": 224.4, "r²SCAN-D4": 211.8, "ωB97M(2)": 228.2, "CCSD(T)": 239.7}, {"member": "Zn(SiMe3)Cl", "note": "It's within the check.", "ωB97M-V": 307.6, "PBE0-D3(BJ)": 289.3, "r²SCAN-D4": 286.3, "ωB97M(2)": 306.6, "CCSD(T)": 313.7}, {"member": "Se(SiMe3)Cl", "note": "It's within the check.", "ωB97M-V": 330.6, "PBE0-D3(BJ)": 319.7, "r²SCAN-D4": 311.7, "ωB97M(2)": 334.7, "CCSD(T)": 330.2}, {"member": "Te(SiMe3)Cl", "note": "It's within the check. TeCl has a degenerate ground state, whose spin–orbit lowering (about 22 kJ/mol to first order) is treated only roughly, and may be missed in part or wholly. Every method shares that error.", "ωB97M-V": 278.3, "PBE0-D3(BJ)": 271.6, "r²SCAN-D4": 260.1, "ωB97M(2)": 283.4, "CCSD(T)": 278.8}], "agreement": {"margin": 4.0, "all methods": {"on_each_member's_sign": {"agree": 4, "disagree": 0}, "on_each_pair's_order": {"agree": 6, "disagree": 0}}, "PBE0-D3(BJ) against ωB97M-V": {"on_each_member's_sign": {"agree": 4, "disagree": 0}, "on_each_pair's_order": {"agree": 6, "disagree": 0}, "mean_difference": -14.3, "mean_absolute_difference_as_percent_of_the_mean_size": 4.9, "mean_absolute_difference_in_changes_between_members_as_percent_of_their_mean_size": 17.9}, "r²SCAN-D4 against ωB97M-V": {"on_each_member's_sign": {"agree": 4, "disagree": 0}, "on_each_pair's_order": {"agree": 6, "disagree": 0}, "mean_difference": -23.1, "mean_absolute_difference_as_percent_of_the_mean_size": 7.9, "mean_absolute_difference_in_changes_between_members_as_percent_of_their_mean_size": 17.3}, "ωB97M(2) against ωB97M-V": {"on_each_member's_sign": {"agree": 4, "disagree": 0}, "on_each_pair's_order": {"agree": 6, "disagree": 0}, "mean_difference": -2.3, "mean_absolute_difference_as_percent_of_the_mean_size": 2.4, "mean_absolute_difference_in_changes_between_members_as_percent_of_their_mean_size": 25.5}, "CCSD(T) against ωB97M-V": {"on_each_member's_sign": {"agree": 4, "disagree": 0}, "on_each_pair's_order": {"agree": 6, "disagree": 0}, "mean_difference": 0.075, "mean_absolute_difference_as_percent_of_the_mean_size": 1.1, "mean_absolute_difference_in_changes_between_members_as_percent_of_their_mean_size": 13.0}}}, {"quantity": "the length of the bond that breaks, in Å", "methods_and_checks": ["Relaxed in PBE0-D3(BJ), in the DFT code. On 33 measured gas-phase bond lengths, PBE0-D3(BJ) is off by a mean of 0.009 Å (0.5%), and passes the marks that were set beforehand."], "members": [{"member": "Mg(SiMe3)Cl", "PBE0-D3(BJ)": 2.585}, {"member": "Zn(SiMe3)Cl", "PBE0-D3(BJ)": 2.35}, {"member": "Se(SiMe3)Cl", "PBE0-D3(BJ)": 2.311}, {"member": "Te(SiMe3)Cl", "PBE0-D3(BJ)": 2.529}]}]}